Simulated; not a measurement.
{"formula": "CrWO4", "space_group": "Cmmm", "property": "electric field gradients and quadrupole couplings", "method": {"name": "r²SCAN+U (U = 1 eV on Cr and 3 eV on W)", "program": "dft", "known_error": "In our tests on 74 crystals, none a known magnet or with a U, 83 quadrupole couplings lay typically 10% from the measured ones, but small ones can be far off, and in four salts with nearly degenerate d orbitals Fe's Mössbauer splittings were mostly 1.6 to 3 times too large."}, "notes": ["The gradients are for atoms at rest. Vzz is the tensor's principal value of largest size. A coupling is the size of eQVzz/h, for the isotope's tabulated quadrupole moment Q (Stone, IAEA, INDC(NDS)-0833, 2021). A site's number counts its element's sites in the structure's order.", "Spin–orbit coupling is left out, which can move the gradients at and beside W. In our tests it moved some heavy elements' by next to nothing, and Bi's in Bi₂Se₃ by over half.", "We haven't compared a gradient at W with measurement, so the known error doesn't cover it.", "The gradients are those of the magnetic state, whose order, uneven filling of the orbitals or slight distortion can give a site a gradient or an asymmetry that the structure's symmetry forbids. Where it makes a site's atoms differ, the largest is given. An NQR line leaves out the hyperfine field of that order, which would split it.", "The remaining notes are on the crystal's structure and ground state.", "The gap in r²SCAN+U may be too narrow, but a U on Mo or W can also open a gap in a crystal that is really a metal.", "The magnetic orders were compared without spin–orbit coupling, which is strong on W, and can change which is lowest.", "r²SCAN+U can choose the wrong magnetic order, or give one to a crystal that really has none."], "caution": "The crystal's structure or ground state is in some doubt; see the notes after the results.", "values": {"sites": {"Cr": {"Vzz_1e21_V_per_m2": -2.86, "asymmetry": 0.73, "isotope": "53Cr", "quadrupole_coupling_size_MHz": 10.4, "highest_NQR_line_MHz": 5.64}, "W": {"Vzz_1e21_V_per_m2": 9.94, "asymmetry": 0.71}, "O1": {"Vzz_1e21_V_per_m2": -4.07, "asymmetry": 0.21, "Vzz_axis": "along b", "isotope": "17O", "quadrupole_coupling_size_MHz": 2.52, "highest_NQR_line_MHz": 0.75}, "O2": {"Vzz_1e21_V_per_m2": -3.82, "asymmetry": 0.44, "Vzz_axis": "along a", "isotope": "17O", "quadrupole_coupling_size_MHz": 2.36, "highest_NQR_line_MHz": 0.685}}}, "structure": {"cell": {"a": 6.367, "b": 6.479, "c": 3.108}, "sites": [["Cr", "2a", 0, 0, 0], ["W", "2c", 0.5, 0, 0.5], ["O", "4h", 0.1997, 0, 0.5], ["O", "4i", 0, 0.305, 0]], "relaxed_in": "r²SCAN+U (U = 1 eV on Cr and 3 eV on W)", "starting_structure": "a calculated one from the Materials Project"}, "ground_state": {"method": "r²SCAN+U", "program": "dft", "energy_above_hull_meV_per_atom": 0, "magnetic_order": "ferromagnetic"}, "notes_on_the_results": {"notes": ["By Löwdin's projections, O1's p orbital along the axis of Vzz holds 1.73 electrons, and the two across it 1.64 each on average; O2's p orbital along the axis of Vzz holds 1.72 electrons, and the two across it 1.64 each on average. These counts move charge from anions to cations, so they compare only between sites with like neighbours, and to about 0.03 electron. So small an imbalance says little about the gradient.", "The remaining notes are on the crystal's structure and ground state.", "Two compounds that might be among its lowest competing phases, W₈O₂₁ (from the Materials Project, space group Pbam, with 116 atoms in its primitive cell) and W₂₅O₇₃ (from the Materials Project, space group P2/c, with 196 atoms in its primitive cell), went uncalculated, so the energy above the hull may be too low.", "An estimate puts this formula's other structure higher. It rests on a stored DFT result in the DFT code's r²SCAN+U.", "The electrons with a U may settle in several states, and this is the lowest that a search found in this cell.", "A U works against bonds between atoms of Mo or W, and favours moments in their place: in our tests with r²SCAN, it removed the pairs of MoO₂'s measured structure, and took the real La₂Mo₂O₇ from 9 to 67 meV per atom above the hull. Here such atoms have moments and lie near enough to bond, so those moments, the structure and any gap may be false, and the crystal may seem more stable than it is."]}, "run_times": {"this_property": ["r²SCAN+U single point with electric field gradients (6 atoms, 576 k-points, spin-polarised): 17 s on 4 vCPUs (AMD EPYC).", "r²SCAN+U single point (6 atoms, 576 k-points, spin-polarised): 16 s on 4 vCPUs (AMD EPYC).", "Together these used 2.2 vCPU-minutes."]}}